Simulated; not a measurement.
{"formula": "Pd5AlSn", "space_group": "P4/mmm", "property": "Bader charges", "method": {"name": "r²SCAN, with Bader's analysis of the density", "program": "our DFT code", "known_error": "In our tests on over 100 crystals, our DFT code's and VASP's mean charges of an element differed by 0.01 e in the median, and by about 0.3 e at most, in perchlorates, where our DFT code's match a calculation with all the electrons."}, "notes": ["Sites are numbered by element in the order of the structure's list, and are given only where an element's atoms differ by 0.05 e or more.", "A Bader charge is not an oxidation state: in a salt it's usually smaller, and in an alloy it also counts how the atoms share the space.", "Our own script averages the atoms' charges, and gives any maximum of the density on a bond between two like atoms of a non-metal or metalloid to those atoms.", "Electrons between the atoms, as in an electride, count as an atom's unless the density has a maximum there.", "The values leave out spin–orbit coupling."], "values": {"mean_charges_e": {"Pd": -0.56, "Al": 1.97, "Sn": 0.85}, "charges_of_unlike_sites_e": {"Pd1": -0.29, "Pd2": -0.63}, "mean_basin_volumes_Å3": {"Pd": 18.2, "Al": 5.7, "Sn": 15.7}}, "structure": {"cell": {"a": 4.049, "c": 6.858}, "sites": [["Pd", "1a", 0, 0, 0], ["Pd", "4i", 0, 0.5, 0.2863], ["Al", "1b", 0, 0, 0.5], ["Sn", "1c", 0.5, 0.5, 0]], "relaxed_in": "r²SCAN", "starting_structure": "a calculated one from the Alexandria database"}, "ground_state": {"method": "r²SCAN", "program": "our DFT code", "energy_above_hull_meV_per_atom": 79, "magnetic_order": "none"}, "run_times": {"this_property": ["Our DFT code, r²SCAN single point with Bader charges (7 atoms, 720 k-points): 32 s on 4 vCPUs (Intel Xeon)."]}}